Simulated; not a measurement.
{"material": "Ga(010) on Sc₂Si₂O₇(110) (thortveitite structure)", "family": "metal films on oxides and halides", "design": {"metal": "Ga(010)", "substrate": "Sc2Si2O7(110)"}, "interface": "Ga(010) on Sc₂Si₂O₇(110) (thortveitite structure)", "metal_structure": "α-gallium", "model": "A clean film on a clean face, at 0 K. It is strained to a common cell with at least six of its atoms to a layer, and never to a smaller one or a multiple of that, even where the two lattices match, so it usually meets the face at many different sites. The work of adhesion is the work to part them, or twice the metal's surface energy if that is less. The contact angle follows from it by the Young–Dupré equation.", "method": "r²SCAN+rVV10 with PAW at 450 eV, in the DFT code. The learned potential PET-MAD searched for the face's reconstruction and the film's placing, and DFT relaxed the lowest that it found, with the ceramic's lower half held and the film's outer layers rigid. There is no dipole correction. Each material's crystal and surface energy, and an insulator's band edges, were calculated once beforehand, and aren't among this design's timed runs.", "check_against_measurements": {"summary": "The work of adhesion was compared with published wetting, mostly read at second hand (Harding 1970, Ogino 1973, Li 1992, Gladkikh 2015, and others). Nearly all is of liquid drops, whose works were divided by 0.78, the median ratio of the liquids' measured tensions to the calculated surface energies. On 46 pairs, changes were 0.73 J/m² off, against 0.84 for predicting none, but changes of substrate alone were no better than predicting none, and Fe, Co and Ni on silica came out about 1 J/m² too low. So the least change is supported only for a change of metal. A single contact angle, fitted to all pairs, does better, at 0.60. Pairs that reacted in the laboratory were left out, though some are allowed here, such as Ti on MgO. The angle was not scored, and the height and the barrier are unchecked. Three pairs that were found later, on Y₂O₃ and BaTiO₃, were missed by 0.4 to 0.6 J/m², and leave those figures nearly as they are. Only 16 of the listed crystals were compared, so the rest are unchecked, as are films of Sb, Bi and compounds.", "properties": {"work of adhesion": {"bar": "missed, with an error in a change of 0.73 J/m² where at most 0.45 was allowed, and 73% of signs right where 80% were needed", "least_change_taken_as_resolved": "0.8 J/m²"}}, "failed": {"a work of adhesion's change between two substrates": "an error in a change of 0.68 J/m², against a bar of 0.45 and 0.60 for predicting no change"}}, "caution": "Some of these results are doubtful; see the notes after them.", "work_of_adhesion_J_per_m2": 0.51, "work_to_part_J_per_m2": 0.51, "work_to_part_before_sides_relax_J_per_m2": 0.92, "work_to_part_by_PET_MAD_J_per_m2": 0.39, "given_back_as_sides_relax_J_per_m2": {"film": 0.15, "ceramic": 0.26}, "contact_angle_degrees": 128, "metal_surface_energy_J_per_m2": 1.32, "ceramic_surface_energy_mean_of_both_faces_J_per_m2": 1.24, "first_layer_above_highest_ceramic_atom_angstrom": 1.9, "first_layer_to_nearest_ceramic_atom": {"Ga–O": {"least_angstrom": 2.05, "mean_angstrom": 2.66, "film_atoms": 10, "film_atoms_near_the_least": 4, "near_means_within_angstrom": 0.35}, "Ga–Sc": {"least_angstrom": 2.9, "mean_angstrom": 3.23, "film_atoms": 10, "film_atoms_near_the_least": 6, "near_means_within_angstrom": 0.35}, "Ga–Si": {"least_angstrom": 3.12, "mean_angstrom": 3.67, "film_atoms": 10, "film_atoms_near_the_least": 4, "near_means_within_angstrom": 0.35}}, "in_the_top_angstrom_of_a_cell_of_the_bare_face": "2 O, 1 Sc and 1 Si", "area_angstrom2": 99.0, "film_principal_strains": [0.0574, -0.0651], "angle_as_laid_between_film_shortest_in_plane_bond_and_face_shortest_repeat_degrees": 50.9, "k_mesh": [6, 1, 1], "electron_barrier_with_HSE06_edges_eV": 1.97, "ceramic_HSE06_gap_on_its_mesh_eV": 6.42, "barrier_range_over_the_middle_atoms_eV": 0.5, "barrier_definition": "The bulk's HSE06 conduction edge, lined up on the electrostatic potential at the slab's middle atoms, less the slab's r²SCAN+rVV10 Fermi level. The range is the span of those atoms' line-ups. That span is between single sites of a thin, relaxed slab, and isn't the mean's error. In 173 test designs the innermost atoms alone moved the mean by at most about 0.25 eV.", "bulk_HSE06_and_r2SCAN_edges_seconds_on_16_CPUs": 15, "crystals": ["Sc₂Si₂O₇ is indexed in C2/m, with a = 6.503 Å, b = 8.477 Å, c = 4.677 Å, β = 102.8°, as DFT relaxed it. It started from the Crystallography Open Database's entry 1528085, which PET-MAD relaxed first.", "Ga is indexed in Cmce, with a = 4.461 Å, b = 7.564 Å, c = 4.491 Å, as DFT relaxed it."], "structure_relaxed_by_PET_MAD": {"cell_angstrom": [[4.677, 0.0, 0.0], [1.804, 21.174, 0.0], [0.0, 0.0, 31.536]], "elements": ["O", "O", "O", "O", "O", "O", "O", "O", "Sc", "Sc", "Sc", "Sc", "Si", "Si", "Si", "Si", "O", "O", "O", "O", "O", "O", "O", "O", "O", "O", "O", "O", "Si", "Si", "Si", "Si", "Sc", "Sc", "Sc", "Sc", "O", "O", "O", "O", "O", "O", "O", "O", "O", "O", "O", "O", "O", "O", "O", "O", "Sc", "Sc", "Sc", "Sc", "Si", "Si", "Si", "Si", "O", "O", "O", "O", "O", "O", "O", "O", "O", "O", "O", "O", "Si", "Si", "Si", "Si", "Sc", "Sc", "Sc", "Sc", "O", "O", "O", "O", "O", "O", "O", "O", "Ga", "Ga", "Ga", "Ga", "Ga", "Ga", "Ga", "Ga", "Ga", "Ga", "Ga", "Ga", "Ga", "Ga", "Ga", "Ga", "Ga", "Ga", "Ga", "Ga", "Ga", "Ga", "Ga", "Ga", "Ga", "Ga", "Ga", "Ga", "Ga", "Ga", "Ga", "Ga", "Ga", "Ga", "Ga", "Ga", "Ga", "Ga", "Ga", "Ga", "Ga", "Ga", "Ga", "Ga", "Ga", "Ga", "Ga", "Ga", "Ga", "Ga", "Ga", "Ga", "Ga", "Ga", "Ga", "Ga", "Ga", "Ga", "Ga", "Ga"], "positions_angstrom": [[1.782, 2.841, 5.71], [1.063, 8.134, 5.71], [5.022, 13.427, 5.71], [4.304, 18.721, 5.71], [0.089, 0.569, 5.5], [4.047, 5.862, 5.5], [3.329, 11.156, 5.5], [2.611, 16.449, 5.5], [2.635, 4.608, 6.15], [1.917, 9.902, 6.15], [5.876, 15.195, 6.15], [5.157, 20.488, 6.15], [1.006, 1.584, 6.372], [4.964, 6.877, 6.372], [4.246, 12.171, 6.372], [3.528, 17.464, 6.372], [2.092, 0.571, 7.137], [1.374, 5.864, 7.137], [5.332, 11.158, 7.137], [4.614, 16.451, 7.137], [4.749, 2.179, 7.575], [4.031, 7.473, 7.575], [3.313, 12.766, 7.575], [2.595, 18.06, 7.575], [3.24, 4.307, 8.031], [2.522, 9.6, 8.031], [1.804, 14.894, 8.031], [5.762, 20.187, 8.031], [4.132, 3.122, 8.72], [3.414, 8.415, 8.72], [2.696, 13.709, 8.72], [1.977, 19.002, 8.72], [2.526, 0.227, 9.165], [1.808, 5.521, 9.165], [1.09, 10.814, 9.165], [5.048, 16.108, 9.165], [0.653, 3.803, 9.593], [4.612, 9.096, 9.593], [3.893, 14.39, 9.593], [3.175, 19.683, 9.593], [3.183, 2.132, 9.595], [2.465, 7.425, 9.595], [1.747, 12.718, 9.595], [5.705, 18.012, 9.595], [1.141, 0.956, 10.564], [5.112, 6.267, 10.609], [4.382, 11.548, 10.63], [3.671, 16.854, 10.567], [2.89, 4.658, 10.769], [2.168, 9.967, 10.818], [1.442, 15.263, 10.786], [5.406, 20.558, 10.824], [1.771, 2.885, 11.053], [1.063, 8.193, 11.113], [5.015, 13.479, 11.061], [4.302, 18.78, 11.102], [4.171, 5.305, 11.528], [3.46, 10.594, 11.583], [2.734, 15.92, 11.513], [2.042, 21.193, 11.545], [0.329, 4.109, 12.263], [4.299, 9.386, 12.304], [3.548, 14.718, 12.263], [2.874, 19.996, 12.287], [4.478, 1.14, 12.644], [3.63, 6.369, 12.622], [2.954, 11.652, 12.713], [2.26, 17.03, 12.593], [2.276, 2.546, 13.063], [1.612, 7.9, 13.212], [5.473, 13.151, 13.086], [4.866, 18.482, 13.189], [3.385, 1.554, 13.761], [2.639, 6.77, 13.836], [1.858, 12.122, 13.809], [5.935, 17.401, 13.814], [1.014, 3.738, 14.132], [4.955, 9.086, 14.246], [4.231, 14.404, 14.122], [3.57, 19.705, 14.199], [4.126, 2.508, 14.871], [3.628, 7.448, 14.971], [2.638, 13.108, 14.883], [2.211, 18.142, 14.936], [2.721, 0.219, 14.322], [1.867, 5.482, 14.385], [1.11, 10.852, 14.407], [5.236, 16.06, 14.33], [7.185, 12.968, 16.884], [7.276, 17.417, 16.796], [7.538, 21.505, 16.719], [7.84, 25.519, 17.014], [8.059, 30.03, 16.871], [8.706, 15.214, 16.926], [9.066, 19.411, 16.985], [9.457, 23.575, 16.719], [9.796, 28.07, 16.896], [10.19, 31.815, 16.76], [4.629, 12.973, 18.424], [4.941, 17.263, 18.443], [5.101, 21.484, 18.402], [5.498, 25.727, 18.326], [5.904, 29.96, 18.522], [6.351, 15.048, 18.335], [6.72, 19.376, 18.432], [6.906, 23.4, 18.48], [7.438, 27.748, 18.356], [7.852, 32.033, 18.413], [7.0, 15.083, 20.829], [7.36, 19.318, 20.829], [7.721, 23.553, 20.829], [8.082, 27.787, 20.829], [8.443, 32.022, 20.829], [8.362, 12.966, 20.829], [8.723, 17.201, 20.829], [9.084, 21.435, 20.829], [9.445, 25.67, 20.829], [9.806, 29.905, 20.829], [4.661, 15.083, 22.254], [5.022, 19.318, 22.254], [5.383, 23.553, 22.254], [5.744, 27.787, 22.254], [6.104, 32.022, 22.254], [6.024, 12.966, 22.254], [6.385, 17.201, 22.254], [6.746, 21.435, 22.254], [7.106, 25.67, 22.254], [7.467, 29.905, 22.254], [6.819, 12.966, 24.611], [7.18, 17.201, 24.611], [7.541, 21.435, 24.611], [7.902, 25.67, 24.611], [8.262, 29.905, 24.611], [8.543, 15.083, 24.611], [8.904, 19.318, 24.611], [9.264, 23.553, 24.611], [9.625, 27.787, 24.611], [9.986, 32.022, 24.611], [4.481, 12.966, 26.036], [4.842, 17.201, 26.036], [5.202, 21.435, 26.036], [5.563, 25.67, 26.036], [5.924, 29.905, 26.036], [6.204, 15.083, 26.036], [6.565, 19.318, 26.036], [6.926, 23.553, 26.036], [7.287, 27.787, 26.036], [7.648, 32.022, 26.036]]}, "structure_relaxed_by_DFT": {"cell_angstrom": [[4.677, 0.0, 0.0], [1.804, 21.174, 0.0], [0.0, 0.0, 31.536]], "elements": ["O", "O", "O", "O", "O", "O", "O", "O", "Sc", "Sc", "Sc", "Sc", "Si", "Si", "Si", "Si", "O", "O", "O", "O", "O", "O", "O", "O", "O", "O", "O", "O", "Si", "Si", "Si", "Si", "Sc", "Sc", "Sc", "Sc", "O", "O", "O", "O", "O", "O", "O", "O", "O", "O", "O", "O", "O", "O", "O", "O", "Sc", "Sc", "Sc", "Sc", "Si", "Si", "Si", "Si", "O", "O", "O", "O", "O", "O", "O", "O", "O", "O", "O", "O", "Si", "Si", "Si", "Si", "Sc", "Sc", "Sc", "Sc", "O", "O", "O", "O", "O", "O", "O", "O", "Ga", "Ga", "Ga", "Ga", "Ga", "Ga", "Ga", "Ga", "Ga", "Ga", "Ga", "Ga", "Ga", "Ga", "Ga", "Ga", "Ga", "Ga", "Ga", "Ga", "Ga", "Ga", "Ga", "Ga", "Ga", "Ga", "Ga", "Ga", "Ga", "Ga", "Ga", "Ga", "Ga", "Ga", "Ga", "Ga", "Ga", "Ga", "Ga", "Ga", "Ga", "Ga", "Ga", "Ga", "Ga", "Ga", "Ga", "Ga", "Ga", "Ga", "Ga", "Ga", "Ga", "Ga", "Ga", "Ga", "Ga", "Ga", "Ga", "Ga"], "positions_angstrom": [[1.782, 2.841, 5.71], [1.063, 8.134, 5.71], [5.022, 13.427, 5.71], [4.304, 18.721, 5.71], [0.089, 0.569, 5.5], [4.047, 5.862, 5.5], [3.329, 11.156, 5.5], [2.611, 16.449, 5.5], [2.635, 4.608, 6.15], [1.917, 9.902, 6.15], [5.876, 15.195, 6.15], [5.157, 20.488, 6.15], [1.006, 1.584, 6.372], [4.964, 6.877, 6.372], [4.246, 12.171, 6.372], [3.528, 17.464, 6.372], [2.092, 0.571, 7.137], [1.374, 5.864, 7.137], [5.332, 11.158, 7.137], [4.614, 16.451, 7.137], [4.749, 2.179, 7.575], [4.031, 7.473, 7.575], [3.313, 12.766, 7.575], [2.595, 18.06, 7.575], [3.24, 4.307, 8.031], [2.522, 9.6, 8.031], [1.804, 14.894, 8.031], [5.762, 20.187, 8.031], [4.132, 3.122, 8.72], [3.414, 8.415, 8.72], [2.696, 13.709, 8.72], [1.977, 19.002, 8.72], [2.526, 0.227, 9.165], [1.808, 5.521, 9.165], [1.09, 10.814, 9.165], [5.048, 16.108, 9.165], [0.653, 3.803, 9.593], [4.612, 9.096, 9.593], [3.893, 14.39, 9.593], [3.175, 19.683, 9.593], [3.183, 2.132, 9.595], [2.465, 7.425, 9.595], [1.747, 12.718, 9.595], [5.705, 18.012, 9.595], [1.138, 0.96, 10.531], [5.11, 6.268, 10.58], [4.379, 11.552, 10.589], [3.669, 16.856, 10.549], [2.892, 4.651, 10.744], [2.165, 9.968, 10.787], [1.447, 15.257, 10.759], [5.406, 20.558, 10.796], [1.762, 2.888, 11.066], [1.055, 8.2, 11.129], [5.008, 13.483, 11.079], [4.298, 18.78, 11.117], [4.164, 5.314, 11.511], [3.452, 10.608, 11.554], [2.73, 15.921, 11.503], [2.034, 21.204, 11.522], [0.328, 4.129, 12.251], [4.287, 9.406, 12.278], [3.556, 14.734, 12.253], [2.871, 20.018, 12.267], [4.457, 1.19, 12.578], [3.607, 6.406, 12.568], [2.942, 11.706, 12.645], [2.237, 17.046, 12.557], [2.254, 2.552, 13.055], [1.587, 7.915, 13.183], [5.463, 13.171, 13.078], [4.848, 18.478, 13.166], [3.382, 1.565, 13.728], [2.626, 6.797, 13.799], [1.864, 12.142, 13.776], [5.925, 17.404, 13.797], [1.0, 3.758, 14.137], [4.912, 9.108, 14.241], [4.215, 14.412, 14.14], [3.552, 19.707, 14.197], [4.124, 2.53, 14.827], [3.617, 7.464, 14.921], [2.652, 13.116, 14.843], [2.209, 18.158, 14.89], [2.75, 0.214, 14.273], [1.861, 5.502, 14.344], [1.118, 10.863, 14.347], [5.234, 16.067, 14.323], [7.213, 12.954, 16.887], [7.352, 17.464, 16.765], [7.542, 21.476, 16.633], [7.993, 25.638, 16.988], [8.065, 30.023, 16.797], [8.685, 15.242, 16.956], [9.119, 19.439, 16.949], [9.517, 23.617, 16.697], [9.723, 28.016, 16.866], [10.164, 31.798, 16.624], [4.7, 12.983, 18.383], [5.042, 17.32, 18.428], [5.08, 21.531, 18.363], [5.641, 25.721, 18.304], [5.822, 30.012, 18.451], [6.348, 15.067, 18.284], [6.741, 19.454, 18.386], [6.984, 23.371, 18.406], [7.35, 27.82, 18.342], [7.834, 32.0, 18.365], [7.005, 15.081, 20.781], [7.366, 19.316, 20.781], [7.726, 23.55, 20.781], [8.087, 27.785, 20.781], [8.448, 32.02, 20.781], [8.368, 12.964, 20.781], [8.728, 17.198, 20.781], [9.089, 21.433, 20.781], [9.45, 25.668, 20.781], [9.811, 29.903, 20.781], [4.667, 15.081, 22.206], [5.027, 19.316, 22.206], [5.388, 23.55, 22.206], [5.749, 27.785, 22.206], [6.11, 32.02, 22.206], [6.029, 12.964, 22.206], [6.39, 17.198, 22.206], [6.751, 21.433, 22.206], [7.112, 25.668, 22.206], [7.472, 29.903, 22.206], [6.824, 12.964, 24.563], [7.185, 17.198, 24.563], [7.546, 21.433, 24.563], [7.907, 25.668, 24.563], [8.268, 29.903, 24.563], [8.548, 15.081, 24.563], [8.909, 19.316, 24.563], [9.27, 23.55, 24.563], [9.63, 27.785, 24.563], [9.991, 32.02, 24.563], [4.486, 12.964, 25.988], [4.847, 17.198, 25.988], [5.208, 21.433, 25.988], [5.569, 25.668, 25.988], [5.929, 29.903, 25.988], [6.21, 15.081, 25.988], [6.57, 19.316, 25.988], [6.931, 23.55, 25.988], [7.292, 27.785, 25.988], [7.653, 32.02, 25.988]]}, "notes_on_the_results": {"warnings": ["Ga(010) is a costly face of α-Ga (1.32 J/m², against 0.75 for (100) by the same method), so it overstates how strongly gallium can hold."]}, "run_times": ["search of a film's placings with PET-MAD (148 atoms): 207 s on 16 vCPUs (AMD EPYC).", "r²SCAN+rVV10 relaxation of a slab, 5 runs (60 to 148 atoms): 90 to 367 s each on 16 vCPUs (AMD EPYC, Intel Xeon).", "r²SCAN+rVV10 levels of a slab (148 atoms): 68 s on 16 vCPUs (AMD EPYC)."]}